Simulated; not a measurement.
{"formula": "Pu2BrCl8", "space_group": "P-1", "property": "electric field gradients and quadrupole couplings", "method": {"name": "r²SCAN+rVV10", "program": "dft", "known_error": "In our tests on 74 crystals, none a known magnet or with a U, 83 quadrupole couplings lay typically 10% from the measured ones, but small ones can be far off, and in four salts with nearly degenerate d orbitals Fe's Mössbauer splittings were mostly 1.6 to 3 times too large."}, "notes": ["The gradients are for atoms at rest. Vzz is the tensor's principal value of largest size. A coupling is the size of eQVzz/h, for the isotope's tabulated quadrupole moment Q (Stone, IAEA, INDC(NDS)-0833, 2021). A site's number counts its element's sites in the structure's order.", "Spin–orbit coupling is left out, which can move the gradients at and beside Pu. In our tests it moved some heavy elements' by next to nothing, and Bi's in Bi₂Se₃ by over half.", "The gradients are those of the magnetic state, whose order, uneven filling of the orbitals or slight distortion can give a site a gradient or an asymmetry that the structure's symmetry forbids. Where it makes a site's atoms differ, the largest is given. An NQR line leaves out the hyperfine field of that order, which would split it.", "The remaining notes are on the crystal's structure and ground state.", "A partly filled 5f shell has several states in r²SCAN, and a calculation can end in one that is up to 0.1 eV per atom above the lowest, with another gap and another ranking of the magnetic orders. An order of the 5f electrons can distort a crystal far more here than it really does: in our tests it strained a cubic one by 3.5%.", "r²SCAN puts the filled 5f levels of plutonium too high and the empty ones too low, so the real gap may be much wider than r²SCAN's, as it was by 1.5 to 2 eV in our tests of three dioxides.", "With spin–orbit coupling a gap in r²SCAN+rVV10 is usually too narrow, so it needn't be nearer the real one than the gap without.", "r²SCAN+rVV10 can choose the wrong magnetic order, or give one to a crystal that really has none."], "caution": "The crystal's structure or ground state is in some doubt; see the notes after the results.", "structure": {"cell": {"a": 5.907, "b": 7.115, "c": 8.476, "alpha": 114.11, "beta": 92.56, "gamma": 100.58}, "sites": [["Pu", "2i", 0.0013, 0.4584, 0.2412], ["Br", "1a", 0, 0, 0], ["Cl", "2i", 0.1312, 0.2949, 0.4561], ["Cl", "2i", 0.195, 0.3502, 0.9243], ["Cl", "2i", 0.3475, 0.7573, 0.33], ["Cl", "2i", 0.4112, 0.745, 0.8027]], "relaxed_in": "r²SCAN+rVV10", "starting_structure": "a calculated one from the Alexandria database"}, "values": {"sites": {"Pu": {"Vzz_1e21_V_per_m2": null}, "Br": {"Vzz_1e21_V_per_m2": 48.1, "asymmetry": 0.75, "isotope": "79Br", "quadrupole_coupling_size_MHz": 359, "highest_NQR_line_MHz": 196}, "Cl1": {"Vzz_1e21_V_per_m2": -7.94, "asymmetry": 0.48, "Vzz_axis": "at 89° to its shortest bond (to Pu)", "isotope": "35Cl", "quadrupole_coupling_size_MHz": 15.7, "highest_NQR_line_MHz": 8.13}, "Cl2": {"Vzz_1e21_V_per_m2": 6.96, "asymmetry": 0.54, "Vzz_axis": "at 36° to its shortest bond (to Pu)", "isotope": "35Cl", "quadrupole_coupling_size_MHz": 13.7, "highest_NQR_line_MHz": 7.2}, "Cl3": {"Vzz_1e21_V_per_m2": 6.21, "asymmetry": 0.27, "Vzz_axis": "at 20° to its shortest bond (to Pu)", "isotope": "35Cl", "quadrupole_coupling_size_MHz": 12.3, "highest_NQR_line_MHz": 6.21}, "Cl4": {"Vzz_1e21_V_per_m2": 6.74, "asymmetry": 0.37, "Vzz_axis": "at 21° to its shortest bond (to Pu)", "isotope": "35Cl", "quadrupole_coupling_size_MHz": 13.3, "highest_NQR_line_MHz": 6.81}}}, "ground_state": {"method": "r²SCAN+rVV10", "program": "dft", "energy_above_hull_meV_per_atom": 157, "magnetic_order": "antiferromagnetic"}, "notes_on_the_results": {"notes": ["In 10²¹ V/m², Vzz comes out as −43.7 (asymmetry 0.56) at Pu. That isn't given as a value, since the f shell may be partly filled, and this calculation can't be relied on for which of its orbitals are filled.", "By Löwdin's projections, Cl1's p orbital along the axis of Vzz holds 1.83 electrons, and the two across it 1.71 each on average; Cl2's p orbital along the axis of Vzz holds 1.66 electrons, and the two across it 1.78 each on average; Cl4's p orbital along the axis of Vzz holds 1.68 electrons, and the two across it 1.79 each on average. These counts move charge from anions to cations, so they compare only between sites with like neighbours, and to about 0.03 electron. In our tests an imbalance of under 0.2 electron followed the gradient poorly.", "The remaining notes are on the crystal's structure and ground state.", "The crystal's relaxation began in space group C2/m with 11 atoms in the primitive cell, and didn't keep that symmetry.", "The ground state's moments on plutonium are the spins alone, without the orbital moments that spin–orbit coupling brings. The real moments on plutonium, and their order, may be quite different, or they may vanish.", "Against the structure on which the magnetic orders were first compared, the lowest one's relaxation strains the crystal by up to 11.2% and shifts atoms by up to 0.59 Å."]}, "run_times": {"this_property": ["r²SCAN+rVV10 single point with electric field gradients (22 atoms, 144 k-points, spin-polarised): 3.0 min on 16 vCPUs (Intel Xeon).", "r²SCAN+rVV10 single point (22 atoms, 144 k-points, spin-polarised): 4.3 min on 16 vCPUs (Intel Xeon).", "Together these used 1.9 vCPU-hours."]}}